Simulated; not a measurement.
{"formula": "MoBr3", "space_group": "Pmmn", "property": "formation and cohesive energy", "units": {"formation energy": "eV per atom", "cohesive energy": "eV per atom"}, "notes": ["The measured volume is a single paper's, mostly at room temperature, and other papers' can differ from it by 1 or 2%.", "These energies are for 0 K, without zero-point motion, and without spin–orbit coupling unless their method names it.", "The starting structure is a measured one from the Crystallography Open Database, with 16 atoms in the primitive cell.", "The ground states with a U are in r²SCAN+U+rVV10 (U = 2.7 eV on Mo) and PBE+U (U = 4.38 eV on Mo).", "Each ground state has the lowest of a few collinear magnetic orders, which needn't be the real crystal's.", "A method without structure_from relaxed the crystal itself. Its time sums all of its runs on this crystal, with any search of magnetic orders. A method with structure_from starts from that ground state, whose runs its time leaves out, and so does one with relaxed_again_from, which then relaxes the crystal by its own method. Runs on elements and free atoms, which many crystals share, are mostly left out too. Machines differ, so like runs' times can differ severalfold. K-points are counted before symmetry."], "caution": "Some of these results are doubtful; see the notes after them.", "calculated": {"learned potentials": [{"method": "MACE-MPA-0 (a learned potential that was trained on PBE), at its own relaxed structure and not DFT's", "program": "UPET 0.3.1; MACE 0.3.16; ASE 3.30", "qualified_as": {"formation energy": "in space group P6_3/mcm"}, "values": {"formation energy": -0.566}, "vCPU_hours": 0.44, "longest_run": "The learned potentials MACE-MPA-0, PET-MAD, PET-OMat and PET-OMATPES, relaxation in each (30 atoms): 47 s on 4 vCPUs (Intel Xeon)", "time_is_shared_with": ["PET-OMATPES", "PET-OMat"]}, {"method": "PET-OMat (a learned potential that was trained on PBE), at its own relaxed structure and not DFT's", "program": "UPET 0.3.1; MACE 0.3.16; ASE 3.30", "qualified_as": {"formation energy": "in space group P6_3/mcm"}, "values": {"formation energy": -0.58}, "vCPU_hours": 0.44, "longest_run": "The learned potentials MACE-MPA-0, PET-MAD, PET-OMat and PET-OMATPES, relaxation in each (30 atoms): 47 s on 4 vCPUs (Intel Xeon)", "time_is_shared_with": ["PET-OMATPES", "MACE-MPA-0"]}, {"method": "PET-OMATPES (a learned potential that was trained on r²SCAN), at its own relaxed structure and not DFT's", "program": "UPET 0.3.1; MACE 0.3.16; ASE 3.30", "qualified_as": {"formation energy": "in space group P6_3/mcm"}, "values": {"formation energy": -0.757}, "vCPU_hours": 0.44, "longest_run": "The learned potentials MACE-MPA-0, PET-MAD, PET-OMat and PET-OMATPES, relaxation in each (30 atoms): 47 s on 4 vCPUs (Intel Xeon)", "time_is_shared_with": ["PET-OMat", "MACE-MPA-0"]}], "the local density approximation": [{"method": "LDA", "program": "our DFT code", "notes": ["Its PAW files were made for PBE, and in tests two programs' LDA formation energies typically differed by 0.01 eV per atom, and by 0.02 in oxides."], "values": {"formation energy": -0.532}, "volume_above_measured_percent": -10.5, "magnetic_order": "none", "vCPU_hours": 1.5, "longest_run": "Our DFT code, LDA relaxation (16 atoms, 48 k-points, spin-polarised, 12 steps): 40 s on 16 vCPUs (AMD EPYC)"}], "GGAs": [{"method": "BLYP", "program": "our DFT code", "caution": "Some of these results are doubtful; see the notes after them.", "values": {"formation energy": -0.666}, "volume_above_measured_percent": 273.8, "magnetic_order": "antiferromagnetic", "vCPU_hours": 9.3, "longest_run": "Our DFT code, BLYP single point with band energies (16 atoms, 30 k-points, bands at 45 k-points, spin-polarised): 4.8 min on 16 vCPUs (AMD EPYC)"}, {"method": "PBE", "program": "VASP 6.6.1", "caution": "Some of these results are doubtful; see the notes after them.", "values": {"formation energy": -0.6}, "volume_above_measured_percent": 30.0, "magnetic_order": "antiferromagnetic"}, {"method": "PBE", "program": "our DFT code", "caution": "Some of these results are doubtful; see the notes after them.", "values": {"formation energy": -0.599}, "volume_above_measured_percent": 30.5, "magnetic_order": "antiferromagnetic", "vCPU_hours": 5.9, "longest_run": "Our DFT code, PBE relaxation (32 atoms, 24 k-points, spin-polarised, 13 steps): 93 s on 16 vCPUs (Intel Xeon)"}, {"method": "PBEsol", "program": "our DFT code", "values": {"formation energy": -0.55}, "volume_above_measured_percent": 3.8, "magnetic_order": "antiferromagnetic", "vCPU_hours": 3.4, "longest_run": "Our DFT code, PBEsol relaxation (16 atoms, 90 k-points, spin-polarised, 2 steps): 60 s on 16 vCPUs (Intel Xeon)"}, {"method": "PBEsol", "program": "VASP 6.6.1", "values": {"formation energy": -0.551}, "volume_above_measured_percent": 3.9, "magnetic_order": "antiferromagnetic"}, {"method": "revPBE", "program": "our DFT code", "caution": "Some of these results are doubtful; see the notes after them.", "values": {"formation energy": -0.618}, "volume_above_measured_percent": 84.4, "magnetic_order": "antiferromagnetic", "vCPU_hours": 4.7, "longest_run": "Our DFT code, revPBE relaxation (16 atoms, 48 k-points, 14 steps): 71 s on 4 vCPUs (AMD EPYC)"}, {"method": "RPBE", "program": "our DFT code", "caution": "Some of these results are doubtful; see the notes after them.", "values": {"formation energy": -0.616}, "volume_above_measured_percent": 56.5, "magnetic_order": "antiferromagnetic", "vCPU_hours": 5.1, "longest_run": "Our DFT code, RPBE single point with band energies (16 atoms, 60 k-points, bands at 81 k-points, spin-polarised): 2.5 min on 16 vCPUs (AMD EPYC)"}], "GGAs with dispersion forces": [{"method": "BEEF-vdW", "program": "VASP 6.6.1", "values": {"formation energy": -0.608}, "volume_above_measured_percent": 15.0, "magnetic_order": "antiferromagnetic"}, {"method": "optB86b-vdW", "program": "VASP 6.6.1", "values": {"formation energy": -0.552}, "volume_above_measured_percent": -1.6, "magnetic_order": "antiferromagnetic"}, {"method": "optB88-vdW", "program": "VASP 6.6.1", "values": {"formation energy": -0.588}, "volume_above_measured_percent": 0.0, "magnetic_order": "antiferromagnetic"}, {"method": "PBE+D3", "program": "our DFT code", "values": {"formation energy": -0.521}, "volume_above_measured_percent": -1.5, "magnetic_order": "antiferromagnetic", "vCPU_hours": 3.8, "longest_run": "Our DFT code, PBE+D3 single point (16 atoms, 36 k-points, spin-polarised, light settings): 66 s on 4 vCPUs (AMD EPYC)"}, {"method": "rev-vdW-DF2", "program": "VASP 6.6.1", "values": {"formation energy": -0.55}, "volume_above_measured_percent": -1.3, "magnetic_order": "antiferromagnetic"}, {"method": "revPBE+D3", "program": "our DFT code", "values": {"formation energy": -0.485}, "volume_above_measured_percent": -4.9, "magnetic_order": "antiferromagnetic", "vCPU_hours": 4.9, "longest_run": "Our DFT code, revPBE+D3 single point (16 atoms, 36 k-points, spin-polarised, light settings): 57 s on 16 vCPUs (Intel Xeon)"}, {"method": "rVV10", "program": "VASP 6.6.1", "values": {"formation energy": -0.556}, "volume_above_measured_percent": 0.3, "magnetic_order": "antiferromagnetic"}, {"method": "vdW-DF-cx", "program": "VASP 6.6.1", "values": {"formation energy": -0.537}, "volume_above_measured_percent": -1.7, "magnetic_order": "antiferromagnetic"}, {"method": "vdW-DF2", "program": "VASP 6.6.1", "values": {"formation energy": -0.644}, "volume_above_measured_percent": 10.7, "magnetic_order": "antiferromagnetic"}, {"method": "vdW-DF3-opt2", "program": "VASP 6.6.1", "values": {"formation energy": -0.546}, "volume_above_measured_percent": -3.1, "magnetic_order": "antiferromagnetic"}, {"method": "BEEF-vdW, with its ensemble's spread", "program": "VASP 6.6.1", "relaxed_again_from": "r²SCAN+U+rVV10", "magnetic_order_of_its_ground_state": "antiferromagnetic", "uncertainty_of_the_calculation": {"formation energy": 0.11}, "values": {"formation energy": -0.604}}], "meta-GGAs": [{"method": "LAK", "program": "VASP 6.6.1", "values": {"formation energy": -0.877}, "volume_above_measured_percent": 7.5, "magnetic_order": "antiferromagnetic"}, {"method": "MS2", "program": "VASP 6.6.1", "values": {"formation energy": -0.664}, "volume_above_measured_percent": 12.9, "magnetic_order": "antiferromagnetic"}, {"method": "revTPSS", "program": "VASP 6.6.1", "notes": ["In our tests this functional took one or more elements, which it isn't run on, to energies that seem too low by over 0.1 eV per atom. A compound could do the same."], "caution": "Some of these results are doubtful; see the notes after them.", "values": {"formation energy": -0.606}, "volume_above_measured_percent": 57.9, "magnetic_order": "antiferromagnetic"}, {"method": "r²SCAN", "program": "our DFT code", "values": {"formation energy": -0.802, "cohesive energy": 3.21}, "volume_above_measured_percent": 9.2, "magnetic_order": "antiferromagnetic", "vCPU_hours": 7.3, "longest_run": "Our DFT code, r²SCAN relaxation (32 atoms, 40 k-points, spin-polarised, 2 steps): 3.1 min on 16 vCPUs (Intel Xeon)"}, {"method": "r²SCAN", "program": "VASP 6.6.1", "values": {"formation energy": -0.81, "cohesive energy": 3.2}, "volume_above_measured_percent": 9.2, "magnetic_order": "antiferromagnetic"}, {"method": "r²SCAN", "program": "ABINIT 10.8.3", "values": {"formation energy": -0.806}, "volume_above_measured_percent": 9.3, "magnetic_order": "antiferromagnetic"}, {"method": "r²SCAN+D3", "program": "our DFT code", "values": {"formation energy": -0.764}, "volume_above_measured_percent": 1.1, "magnetic_order": "antiferromagnetic", "vCPU_hours": 5.6, "longest_run": "Our DFT code, r²SCAN+D3 relaxation (32 atoms, 12 k-points, spin-polarised, 12 steps): 62 s on 16 vCPUs (Intel Xeon)"}, {"method": "r²SCAN+D4", "program": "our DFT code", "values": {"formation energy": -0.783}, "volume_above_measured_percent": 2.8, "magnetic_order": "antiferromagnetic", "vCPU_hours": 5.2, "longest_run": "Our DFT code, r²SCAN+D4 single point with band energies (16 atoms, 96 k-points, bands at 58 k-points, spin-polarised): 55 s on 16 vCPUs (Intel Xeon)"}, {"method": "r²SCAN+rVV10", "program": "our DFT code", "values": {"formation energy": -0.77, "cohesive energy": 3.38}, "volume_above_measured_percent": -0.1, "magnetic_order": "antiferromagnetic", "vCPU_hours": 5.8, "longest_run": "Our DFT code, r²SCAN+rVV10 relaxation (32 atoms, 12 k-points, spin-polarised, 12 steps): 71 s on 16 vCPUs (AMD EPYC)"}, {"method": "SCAN", "program": "VASP 6.6.1", "values": {"formation energy": -0.76}, "volume_above_measured_percent": 6.6, "magnetic_order": "antiferromagnetic"}], "functionals with a Hubbard U": [{"method": "PBE+U", "program": "our DFT code", "is_fitted_to_such_measurements": true, "notes": ["The reference energies of O₂, F₂, Cl₂ and each metal with a U, and most values of U, were fitted to measured formation enthalpies, which may have included this crystal's."], "caution": "Some of these results are doubtful; see the notes after them.", "values": {"formation energy": -0.756}, "volume_above_measured_percent": 38.1, "magnetic_order": "antiferromagnetic", "vCPU_hours": 1.9, "longest_run": "Our DFT code, PBE+U search for the lowest filling of the orbitals (16 atoms, 8 k-points, spin-polarised, light settings): 80 s on 4 vCPUs (AMD EPYC)"}, {"method": "r²SCAN+U+rVV10", "program": "our DFT code", "is_fitted_to_such_measurements": true, "notes": ["The reference energies of O₂, F₂, Cl₂ and each metal with a U, and most values of U, were fitted to measured formation enthalpies, which may have included this crystal's."], "values": {"formation energy": -0.864}, "volume_above_measured_percent": 4.2, "magnetic_order": "antiferromagnetic", "vCPU_hours": 2.4, "longest_run": "Our DFT code, r²SCAN+U+rVV10 search for the lowest filling of the orbitals (16 atoms, 8 k-points, spin-polarised, light settings): 4.7 min on 4 vCPUs (AMD EPYC)"}], "hybrid functionals": [{"method": "B3LYP", "program": "our DFT code", "caution": "Some of these results are doubtful; see the notes after them.", "values": {"formation energy": -0.859}, "volume_above_measured_percent": 209.2, "magnetic_order": "antiferromagnetic", "vCPU_hours": 22, "longest_run": "Our DFT code, B3LYP relaxation (16 atoms, 18 k-points, spin-polarised, 21 steps): 18 min on 16 vCPUs (AMD EPYC)"}, {"method": "HSE06", "program": "our DFT code", "caution": "Some of these results are doubtful; see the notes after them.", "values": {"formation energy": -0.838}, "volume_above_measured_percent": 30.3, "magnetic_order": "antiferromagnetic", "vCPU_hours": 12, "longest_run": "Our DFT code, HSE06 single point (16 atoms, 18 k-points, spin-polarised): 4.3 min on 16 vCPUs (Intel Xeon)"}, {"method": "HSE06+D3", "program": "our DFT code", "values": {"formation energy": -0.718}, "volume_above_measured_percent": -3.3, "magnetic_order": "antiferromagnetic", "vCPU_hours": 9.4, "longest_run": "Our DFT code, HSE06+D3 single point (16 atoms, 18 k-points, spin-polarised): 3.7 min on 16 vCPUs (Intel Xeon)"}, {"method": "HSEsol", "program": "our DFT code", "values": {"formation energy": -0.797}, "volume_above_measured_percent": 8.4, "magnetic_order": "antiferromagnetic", "vCPU_hours": 21, "longest_run": "Our DFT code, HSEsol relaxation (16 atoms, 18 k-points, spin-polarised, 7 steps): 16 min on 16 vCPUs (AMD EPYC)"}, {"method": "PBE0", "program": "our DFT code", "caution": "Some of these results are doubtful; see the notes after them.", "values": {"formation energy": -0.85}, "volume_above_measured_percent": 30.5, "magnetic_order": "antiferromagnetic", "vCPU_hours": 14, "longest_run": "Our DFT code, PBE0 relaxation (16 atoms, 18 k-points, spin-polarised, 11 steps): 6.3 min on 16 vCPUs (Intel Xeon)"}, {"method": "r²SCAN0", "program": "our DFT code", "values": {"formation energy": -0.997}, "volume_above_measured_percent": 11.3, "magnetic_order": "antiferromagnetic", "vCPU_hours": 12, "longest_run": "Our DFT code, r²SCAN0 relaxation (16 atoms, 18 k-points, spin-polarised, 7 steps): 4.2 min on 16 vCPUs (AMD EPYC)"}, {"method": "r²SCANh", "program": "our DFT code", "values": {"formation energy": -0.882}, "volume_above_measured_percent": 10.4, "magnetic_order": "antiferromagnetic", "vCPU_hours": 11, "longest_run": "Our DFT code, r²SCANh single point (16 atoms, 18 k-points, spin-polarised): 5.1 min on 16 vCPUs (AMD EPYC)"}]}, "without_a_value": [{"methods": ["AM05 in VASP"], "why": "It gave no result. The electrons did not reach self-consistency."}, {"methods": ["r²SCAN-L in VASP", "OFR2 in VASP"], "why": "It gave no result. The electrons settled in another state when the bands were calculated."}, {"methods": ["AFQMC on cohesion"], "why": "Our set-up doesn't run it: As it's set up here, AFQMC walks closed shells at one k-point, so it takes only an insulator without moments, and this crystal isn't one."}, {"methods": ["diffusion Monte Carlo on cohesion"], "why": "Our set-up doesn't run it: As it's set up here, diffusion Monte Carlo takes only an insulator without moments, and this crystal isn't one."}, {"methods": ["the RPA on formation and cohesion"], "why": "Our set-up doesn't run it: For the magnetic cell of this crystal, with 32 atoms in 1003 Å³, one of the RPA's runs could outlast the 20 hours on 32 vCPUs that a run is given here. The time also goes by a cell's electrons and its symmetry, and is longer for a metal, a magnet or a narrow gap, which take a finer k-mesh here."}], "notes_on_the_results": {"notes_on_several_methods": [{"methods": ["BLYP", "revPBE", "RPBE", "revTPSS", "B3LYP"], "note": "Its relaxation moved far from the starting structure, so its bonding may differ from the real crystal's."}, {"methods": ["BLYP", "PBE", "revPBE", "RPBE", "revTPSS", "PBE+U", "B3LYP", "HSE06", "PBE0"], "note": "Its layers, chains or molecules are all but unbound in this functional, so its volume probably depends on where the relaxation stopped."}, {"methods": ["BEEF-vdW, with its ensemble's spread", "LAK", "PBE+U", "r²SCAN+U+rVV10", "HSE06+D3", "r²SCAN0", "r²SCANh"], "note": "Its relaxed structure has space group P6_3/mcm."}]}}